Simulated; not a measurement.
{"formula": "Ca2InGa2", "space_group": "C2/m", "property": "plasma frequency and Fermi velocity", "method": {"name": "r²SCAN", "program": "The DFT code and BoltzTraP2 26.3.1", "known_error": "In our tests on 28 metals, its plasma frequencies missed the measured ones by 13% in the median and were mostly too high, most of all in the magnets Fe and FeSn, at 1.7 and 2.6 times the measured."}, "notes": ["BoltzTraP2 interpolated the bands from 1876 irreducible k-points. The sums over the Fermi surface are at 300 K, without spin–orbit coupling. The plasma frequency is Drude's, unscreened. All electrons are taken to have one mean free path λ, which isn't calculated. Correlations that make electrons heavier are left out."], "structure": {"cell": {"a": 11.245, "b": 4.56, "c": 11.005, "beta": 117.96}, "sites": [["Ca", "4i", 0.0018, 0, 0.3221], ["Ca", "4i", 0.1852, 0, 0.1017], ["In", "4i", 0.2809, 0, 0.6529], ["Ga", "4i", 0.3708, 0, 0.4449], ["Ga", "4i", 0.4749, 0, 0.104]], "relaxed_in": "r²SCAN", "starting_structure": "a calculated one from the Alexandria database"}, "values": {"plasma_frequency_eV": 3.1, "rms_fermi_velocity_1e5_m_per_s": 5.1, "resistivity_times_mean_free_path_1e-16_ohm_m2": 27.7, "lowest_plasma_frequency_eV": 2.34, "highest_plasma_frequency_eV": 3.88, "resistivity_times_mean_free_path_along_best_axis_1e-16_ohm_m2": 17.4, "resistivity_times_mean_free_path_along_worst_axis_1e-16_ohm_m2": 47.1}, "ground_state": {"method": "r²SCAN", "program": "dft", "energy_above_hull_meV_per_atom": 47, "magnetic_order": "none"}, "notes_on_the_results": {"notes": ["The plasma frequency is 3.88 eV along b, 2.89 at 2° from [101] and 2.34 along [10−1], with a root mean square of 3.10. On their own k-mesh, these sums have 0.35 states per eV and atom at the Fermi level.", "The resistivity times λ is 17.4 × 10⁻¹⁶ Ω m² along b, 33.5 at 4° from [101] and 47.1 at 2° from [10−1], with a harmonic mean of 27.7."]}, "run_times": {"this_property": ["r²SCAN single point with band energies, 7 runs (10 atoms, 200 k-points): from 7 s (bands at 86 k-points) to 49 s (bands at 1,876 k-points) on 16 vCPUs (AMD EPYC), summing to 2.3 min.", "BoltzTraP2, band interpolation and Boltzmann transport, 4 runs (10 atoms, 6 bands): from 3 s (86 irreducible k-points) to 19 s (1,876 irreducible k-points) on 4 vCPUs (AMD EPYC), summing to 31 s.", "Together these used 39 vCPU-minutes."]}}